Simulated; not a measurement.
{"formula": "K2MgP2S6", "space_group": "P2_1/c", "property": "spin–orbit splittings at the band edges", "method": {"name": "r²SCAN with spin–orbit coupling", "program": "dft", "known_error": "In our tests on 11 semiconductors with no atom heavier than tellurium, r²SCAN's split-off energies were typically 5% under the measured ones (in Carrier and Wei, arXiv:cond-mat/0403409), while its gaps are usually too narrow, and its spin splittings have had only one test against measurement (Sakano et al., arXiv:1205.3005)."}, "notes": ["The bands, and so the gap, were made self-consistent with spin–orbit coupling, with no atom moved.", "The crystal has an inversion, which with time reversal keeps every level twofold, so no band's spins are split.", "Coordinates of k are in the reciprocal axes of the conventional cell.", "The remaining notes are on the crystal's structure and ground state.", "The gap in r²SCAN+rVV10 is typically 20 to 30% too narrow, by our tests."], "values": {"r²SCAN_gap_without_the_coupling_eV": 3.49, "r²SCAN_gap_with_the_coupling_eV": 3.49, "valence_top_at": "Γ", "conduction_bottom_at": "near k = (0.4, 0, −0.23)", "valence_spin_splitting_meV": 0, "valence_spin_splitting_coefficient_α_eV_Å": 0, "conduction_spin_splitting_meV": 0, "conduction_spin_splitting_coefficient_α_eV_Å": 0}, "structure": {"cell": {"a": 6.171, "b": 12.115, "c": 8.479, "beta": 122.6}, "sites": [["K", "4e", 0.3173, 0.188, 0.534], ["Mg", "2a", 0, 0, 0], ["P", "4e", 0.3476, 0.5348, 0.3625], ["S", "4e", 0.0702, 0.0823, 0.7458], ["S", "4e", 0.2099, 0.668, 0.4259], ["S", "4e", 0.4612, 0.064, 0.2654]], "relaxed_in": "r²SCAN+rVV10", "starting_structure": "a guess, made by putting other elements into another crystal's structure, and relaxing or resizing it with learned potentials"}, "ground_state": {"method": "r²SCAN+rVV10", "program": "dft", "energy_above_hull_meV_per_atom": 0, "magnetic_order": "none"}, "notes_on_the_results": {"notes": ["Without the coupling, neither edge is a threefold level that lies clear of the other bands, so no split-off energy is given."]}, "run_times": {"this_property": ["r²SCAN single point (22 atoms, 18 k-points): 10 s on 4 vCPUs (AMD EPYC).", "r²SCAN single point (22 atoms, 90 k-points): 11 s on 16 vCPUs (AMD EPYC).", "r²SCAN single point with band energies, 3 runs (22 atoms, 18 k-points): from 9 s (bands at 17 k-points) to 14 s (bands at 47 k-points) on 16 vCPUs (AMD EPYC), summing to 37 s.", "r²SCAN+SOC single point with band energies (22 atoms, 18 k-points, with a search for the band edges over many further k-points): 23 s on 16 vCPUs (AMD EPYC).", "Together these used 20 vCPU-minutes."]}}